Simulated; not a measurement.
{"formula": "BaPuO3", "space_group": "Pnma", "property": "surface energy and band edges", "of": {"face": "(0 0 1)", "termination": "2 O, with O at 0.99 Å beneath it as cut"}, "method": {"name": "r²SCAN on a slab, with HSE06 for the band edges that are marked so", "program": "dft", "known_error": "Magnets with a gap are untested, and on ten faces of other crystals ionisation energies were on average 0.8 eV too low in r²SCAN and 0.4 eV off in HSE06, and up to 1.7 and 1.1 too low."}, "notes": ["The slab was started in the crystal's magnetic order, and no other was tried at the face.", "Its f electrons can settle in other orbitals than the crystal's, which isn't checked directly. In our tests that moved a metal's surface energy by about 0.1 J/m², and made an oxide's far too high.", "The moments are sizes, for each element's outermost atoms, however deep those lie. Each is within a sphere whose radius is about 0.4 of its atom's shortest bond, so a change in that bond at the face changes the value by that alone.", "The cut breaks 11.1 Ba–O (2.73 to 2.88 Å) and 7.4 Pu–O (2.24 Å) bonds per nm², for the two new faces together.", "The slab's atoms weren't shaken in DFT, so any distortion that orders the orbitals at the face may have been missed. In our tests with a U on six faces whose ions have a choice of orbitals, shaking lowered two surface energies, by 12 and 23%.", "The slab is bare and stoichiometric. A learned potential (PET-OMat) chose its cut and starting positions, from which r²SCAN relaxed it, with its middle held. A reconstruction may have been missed.", "The remaining notes are on the crystal's structure and ground state.", "A partly filled 5f shell has several states in r²SCAN, and a calculation can end in one that is up to 0.1 eV per atom above the lowest, with another gap and another ranking of the magnetic orders.", "r²SCAN puts the filled 5f levels of plutonium too high and the empty ones too low, so the real gap may be much wider than r²SCAN's, as it was by 1.5 to 2 eV in our tests of three dioxides.", "r²SCAN can choose the wrong magnetic order, or give one to a crystal that really has none."], "caution": "Some of these results are doubtful; see the notes after them.", "values": {"surface_energy_J_per_m2": 0.97, "ionisation_energy_eV": 3.76, "electron_affinity_eV": 2.98, "ionisation_energy_hse06_eV": 5.05, "electron_affinity_hse06_eV": 2.49, "gap_at_face_eV": 0.78, "tensile_surface_stress_averaged_over_directions_N_per_m": 0.7, "outer_atoms_move_out_from_slab_middle_A": {"O": -0.56}, "moment_within_spheres_of_topmost_atoms_μB": {"Pu": 3.35}, "their_moment_within_spheres_in_the_crystal_μB": {"Pu": 3.56}}, "structure": {"cell": {"a": 6.188, "b": 8.759, "c": 6.216}, "sites": [["Ba", "4c", 0.0169, 0.25, 0.4905], ["Pu", "4a", 0, 0, 0], ["O", "4c", 0.4846, 0.25, 0.5722], ["O", "8d", 0.2323, 0.5428, 0.731]], "relaxed_in": "r²SCAN", "starting_structure": "a measured one from the Crystallography Open Database", "slab": {"atoms": 60, "thickness_A": 18.6, "surface_cell": {"a": 6.19, "b": 8.76, "gamma": 90.0}}}, "ground_state": {"method": "r²SCAN", "program": "dft", "energy_above_hull_meV_per_atom": 0, "magnetic_order": "ferromagnetic", "kind_of_order_is_decided_in_this_method": false}, "notes_on_the_results": {"notes": ["The surface stress isn't converged with thickness: a thinner slab gives 0.4 N/m.", "The values leave out spin–orbit coupling, which takes the crystal's gap from 0.78 to 0.73 eV, and can move both band edges.", "The remaining notes are on the crystal's structure and ground state.", "The ground state's moments on plutonium are the spins alone, without the orbital moments that spin–orbit coupling brings. The real moments on plutonium, and their order, may be quite different, or they may vanish.", "The magnetic order is undecided, since the lowest states are too close to rank with confidence.", "The gap depends on the order: in r²SCAN and on the same k-points, another state, with opposed spins and no net moment, has a gap that is 0.06 eV wider."]}, "run_times": {"this_property": ["The learned potential PET-OMat, first guess at the structure, which DFT may not use (20 atoms): 9 s on 4 vCPUs (AMD EPYC).", "The learned potential PET-OMat, screening and relaxations of candidate slabs, 4 runs (at most 96 atoms): from 60 s (1 face) to 2.8 min (12 faces) on 16 vCPUs, summing to 5.8 min.", "r²SCAN single point, with its SCF unconverged, 3 runs (60 atoms, spin-polarised, cell with vacuum): from 35 min to 71 min (both of those: 25 k-points) on 16 vCPUs (Intel Xeon), summing to 2.5 h.", "r²SCAN single point, 3 runs (60 atoms, spin-polarised, cell with vacuum): from 28 min to 44 min (both of those: 25 k-points) on 32 vCPUs, summing to 1.7 h.", "r²SCAN single point, 10 runs (spin-polarised): from 3.3 min (20 atoms, 100 k-points) to 33 min (60 atoms, 20 k-points, cell with vacuum) on 16 vCPUs, summing to 1.7 h.", "r²SCAN relaxation in a fixed cell (40 atoms, 16 k-points, spin-polarised, cell with vacuum, 7 steps): 86 s on one H100 GPU.", "r²SCAN relaxation in a fixed cell, 2 runs (60 atoms, spin-polarised, cell with vacuum): 2.5 h (12 k-points, 11 steps) and 2.6 h (16 k-points, 9 steps) on 32 vCPUs (Intel Xeon).", "r²SCAN relaxation in a fixed cell, 2 runs (40 atoms, 12 k-points, spin-polarised, cell with vacuum, 7 steps): 81 min to 2.4 h each on 4 vCPUs (AMD EPYC).", "r²SCAN relaxation in a fixed cell (60 atoms, 12 k-points, spin-polarised, cell with vacuum, 9 steps): 76 min on 16 vCPUs (Intel Xeon).", "r²SCAN relaxation in a fixed cell, with its SCF unconverged, 2 runs (60 atoms, spin-polarised, cell with vacuum): 29 min (16 k-points) and 33 min (12 k-points) on 16 vCPUs (Intel Xeon).", "r²SCAN single point with band energies, 2 runs (60 atoms, bands at 16 k-points, spin-polarised, cell with vacuum): 31 min (20 k-points) and 32 min (25 k-points) on 32 vCPUs (Intel Xeon).", "r²SCAN single point with band energies (20 atoms, 24 k-points, bands at 1 k-point, spin-polarised): 5.4 min on 4 vCPUs (Intel Xeon).", "r²SCAN single point with band energies, 2 runs (spin-polarised): 3.2 min (20 atoms, 64 k-points, bands at 1 k-point) and 42 min (60 atoms, 20 k-points, bands at 16 k-points, cell with vacuum) on 16 vCPUs (Intel Xeon).", "HSE06 single point with band energies, 2 runs (20 atoms, 24 k-points, bands at 2 k-points, spin-polarised): 2.8 to 4.8 min each on 16 vCPUs.", "PBEsol+U single point, 2 runs (20 atoms, 8 k-points, spin-polarised): 8 to 41 s each on 4 vCPUs.", "PBEsol+U search for the lowest filling of the orbitals (20 atoms, 8 k-points, spin-polarised, light settings): 2.8 min on 4 vCPUs (AMD EPYC).", "HSE06 single point, 3 runs (40 atoms, spin-polarised, cell with vacuum): from 1.9 h (6 k-points) to 6.3 h (9 k-points) on 16 vCPUs (Intel Xeon), summing to 11 h.", "r²SCAN single point with band energies, with its SCF unconverged (60 atoms, 20 k-points, bands at 16 k-points, spin-polarised, cell with vacuum): 21 min on 16 vCPUs (AMD EPYC).", "HSE06 single point, with its SCF unconverged, 2 runs (40 atoms, 6 k-points, spin-polarised, cell with vacuum): 2.9 to 7.9 min each on 16 vCPUs.", "Together these used 562 vCPU-hours and 86 s of an H100.", "These runs were for 3 cuts of its faces together."]}}